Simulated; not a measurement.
{"series": "Core levels after adsorption of the hydrides of C, N, O and F on bare monoclinic HfO₂(001)", "what_changes": "the element", "about": "These values are gathered from the members' own records, and the series may have further members that aren't given here. A pair of members is compared in the methods that have both. The methods disagree on it if two put it in opposite orders, each by more than any stated margin, and it's otherwise too close to tell if one is within that margin. Signs are counted likewise. A percentage is null where the mean size is within the margin. Agreement between methods doesn't show that they're right.", "quantities": [{"quantity": "shift of the named atom's line from the free molecule's, in eV", "methods_and_checks": ["Plane-wave PAW DFT in VASP 6.6.1, as the difference of total energies with and without a core hole, corrected on a surface for the hole's periodic images. Each functional takes the same structure, which r²SCAN+rVV10 in our DFT code relaxed, mostly from a learned potential's proposal. Each element's binding energies are tied to one measured line, so the functionals' agreement on their size shows little, and it's their changes between members that test them. The runs have a frozen core, and on our test molecules r²SCAN's 2p shifts of Al, Si, P and S were on average 6 to 7% larger than all-electron PySCF's, by up to 0.6 eV, and some metals' were off by as large a share or more. A small shift whose initial- and final-state parts nearly cancel can be off by a larger one. A member with unlike atoms of an element gives the sort that its note names. Unless the quantity names an element, that atom can be of another element from one member to the next, as the one that binds comes first. Outside metals each face has its own zero, its vacuum level, so a change of binding energy between faces includes that of their potentials, and spectra wouldn't show it as it stands. Members can differ in their site and coverage, and their own records have the known errors."], "members": [{"member": "NH3", "note": "1s of N in NH3, bonded to 3 H, and to Hf of the surface; counted from free NH3's N bonded to 3 H; its sort is unchecked against measurements", "r²SCAN": 0.5, "HSE06": 0.55, "PBEsol": 0.41}, {"member": "H2O", "note": "1s of O in H2O, bonded to 2 H, and to 2 Hf of the surface; counted from free H2O's O bonded to 2 H; its sort is unchecked against measurements", "r²SCAN": 0.03, "HSE06": 0.04, "PBEsol": -0.08}], "agreement": {"margin": 0.1, "all methods": {"on_each_member's_sign": {"agree": 1, "disagree": 0, "too_close_to_tell": 1}, "on_each_pair's_order": {"agree": 1, "disagree": 0}}, "HSE06 against r²SCAN": {"on_each_member's_sign": {"agree": 1, "disagree": 0, "too_close_to_tell": 1}, "on_each_pair's_order": {"agree": 1, "disagree": 0}, "mean_difference": 0.03, "mean_absolute_difference_as_percent_of_the_mean_size": 11.3, "mean_absolute_difference_in_changes_between_members_as_percent_of_their_mean_size": 8.5}, "PBEsol against r²SCAN": {"on_each_member's_sign": {"agree": 1, "disagree": 0, "too_close_to_tell": 1}, "on_each_pair's_order": {"agree": 1, "disagree": 0}, "mean_difference": -0.1, "mean_absolute_difference_as_percent_of_the_mean_size": 37.7, "mean_absolute_difference_in_changes_between_members_as_percent_of_their_mean_size": 4.3}}}, {"quantity": "shift from the substrate's own line, of a surface atom that the species has changed, in eV", "methods_and_checks": ["Plane-wave PAW DFT in VASP 6.6.1, as the difference of total energies with and without a core hole, corrected on a surface for the hole's periodic images. Each functional takes the same structure, which r²SCAN+rVV10 in our DFT code relaxed, mostly from a learned potential's proposal. Each element's binding energies are tied to one measured line, so the functionals' agreement on their size shows little, and it's their changes between members that test them. The runs have a frozen core, and on our test molecules r²SCAN's 2p shifts of Al, Si, P and S were on average 6 to 7% larger than all-electron PySCF's, by up to 0.6 eV, and some metals' were off by as large a share or more. A small shift whose initial- and final-state parts nearly cancel can be off by a larger one. A member with unlike atoms of an element gives the sort that its note names. Unless the quantity names an element, that atom can be of another element from one member to the next, as the one that binds comes first. Outside metals each face has its own zero, its vacuum level, so a change of binding energy between faces includes that of their potentials, and spectra wouldn't show it as it stands. Members can differ in their site and coverage, and their own records have the known errors."], "members": [{"member": "NH3", "note": "4f7/2 of surface Hf bonded to 5 O, and to N of the species; its sort is unchecked against measurements", "r²SCAN": 0.02, "HSE06": 0.02, "PBEsol": 0.03}, {"member": "H2O", "note": "4f7/2 of surface Hf bonded to 5 O, and to O of the species; its sort is unchecked against measurements", "r²SCAN": 0.14, "HSE06": 0.16, "PBEsol": 0.15}], "agreement": {"margin": 0.1, "all methods": {"on_each_member's_sign": {"agree": 1, "disagree": 0, "too_close_to_tell": 1}, "on_each_pair's_order": {"agree": 1, "disagree": 0}}, "HSE06 against r²SCAN": {"on_each_member's_sign": {"agree": 1, "disagree": 0, "too_close_to_tell": 1}, "on_each_pair's_order": {"agree": 1, "disagree": 0}, "mean_difference": 0.01, "mean_absolute_difference_as_percent_of_the_mean_size": null, "mean_absolute_difference_in_changes_between_members_as_percent_of_their_mean_size": 16.7}, "PBEsol against r²SCAN": {"on_each_member's_sign": {"agree": 1, "disagree": 0, "too_close_to_tell": 1}, "on_each_pair's_order": {"agree": 1, "disagree": 0}, "mean_difference": 0.01, "mean_absolute_difference_as_percent_of_the_mean_size": null, "mean_absolute_difference_in_changes_between_members_as_percent_of_their_mean_size": 0.0}}}]}